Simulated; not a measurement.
{"formula": "Y2MgSnC", "space_group": "P4/mmm", "property": "relaxed structure and formation energy", "method": {"name": "r²SCAN", "program": "dft", "known_error": "On alloys and other crystals with few anions or none in our tests, it missed measured formation enthalpies by 0.05 eV per atom and volumes by 1.5% on average. Its competing phases and elements may have used one too. Put on one zero, their energies agreed within 0.13 meV per atom in nine of ten, but about one magnetic run in fifty ended in another state."}, "notes": ["A learned potential took the relaxation's first steps, and DFT finished it. No distortion of lower symmetry was looked for, except any that an order of spins or orbitals brings, so the crystal may be unstable against one.", "The values with spin–orbit coupling rest on a further run, with no atom moved. All the others leave it out.", "The hull is built from a list of measured and predicted phases of these elements, in the same method. Most of those were relaxed by a learned potential and then loosely by DFT, which in a few left the potential's cell as it was.", "In our tests the cohesive energies of 22 transition metals missed by 0.4 eV per atom on average, and a compound carries its elements' errors in proportion.", "The states at the Fermi level are averaged over about 0.1 eV.", "Our list of phases has no other structure of this formula, so none was compared.", "r²SCAN puts grey tin, the reference for Sn, about 0.1 eV per atom too far below white tin, the metal (against the real difference in Mehl et al., arXiv:2010.07168). So a metal's formation energy can be about 0.1 eV too high for each Sn atom, as our fit to measured intermetallics also finds, with a wide scatter. That changes its energy above the hull only where elemental Sn is a competing phase."], "values": {"formation_energy_eV_per_atom": -0.634, "energy_above_hull_meV_per_atom": 0, "cohesive_energy_eV_per_atom": 4.8, "band_gap_eV": 0.0, "states_at_fermi_level_per_eV_per_atom": 0.09, "unenhanced_sommerfeld_coefficient_mJ_per_K2_per_mol_of_atoms": 0.22, "density_g_per_cm3": 5.16, "volume_Å3_per_atom": 21.44, "magnetic_order": "none", "formation_energy_with_spin_orbit_eV_per_atom": -0.635, "band_gap_with_spin_orbit_eV": 0.0, "states_at_fermi_level_with_spin_orbit_per_eV_per_atom": 0.09, "dimensions_of_bonding": 3, "is_polar": false, "nearest_neighbours_Å": {"Mg–C": 2.2, "Y–C": 2.47, "Y–Sn": 3.31}, "neighbours": {"Y": "2 C at 2.47 Å (180° apart), 4 Mg at 3.31 Å, 4 Sn at 3.31 Å and 4 Y at 3.49 Å", "Mg": "2 C at 2.20 Å (180° apart), 8 Y at 3.31 Å and 4 Sn at 3.49 Å", "Sn": "8 Y at 3.31 Å and 4 Mg at 3.49 Å [cuboctahedron]", "C": "2 Mg at 2.20 Å (180° apart) and 4 Y at 2.47 Å [CMg₂Y₄ octahedron]"}, "lowest_mixture_of_other_formulas": [{"formula": "YMgSn", "space_group": "I4/mmm", "share_of_atoms": 0.42, "formation_energy_eV_per_atom": -0.678, "structure_is_by_analogy": true}, {"formula": "Y3SnC", "space_group": "Pm-3m", "share_of_atoms": 0.3, "formation_energy_eV_per_atom": -0.78, "structure_is_from": "the Materials Project"}, {"formula": "Y4C7", "space_group": "P2_1/c", "share_of_atoms": 0.22, "formation_energy_eV_per_atom": -0.451, "structure_is_from": "the Materials Project"}, {"formula": "Mg", "share_of_atoms": 0.06}], "energy_above_that_mixture_meV_per_atom": -16}, "structure": {"cell": {"a": 4.932, "c": 4.408}, "sites": [["Y", "2e", 0, 0.5, 0.5], ["Mg", "1a", 0, 0, 0], ["Sn", "1c", 0.5, 0.5, 0], ["C", "1b", 0, 0, 0.5]], "relaxed_in": "r²SCAN", "before_relaxation": {"source": "a calculated one from the Open Quantum Materials Database", "space_group": "P4/mmm", "cell": {"a": 4.94, "c": 4.418}, "sites": [["Y", "2e", 0, 0.5, 0.5], ["Mg", "1a", 0, 0, 0], ["Sn", "1c", 0.5, 0.5, 0], ["C", "1b", 0, 0, 0.5]]}}, "notes_on_the_results": {"notes": ["The formation energy is relative to hcp Y (ferromagnetic in r²SCAN, unlike the real metal; the moments lower it by about 40 meV per atom), hcp Mg, grey Sn and graphite.", "The relaxed crystal is itself among the listed phases, one from Alexandria.", "No lower state came from starting with parallel spins.", "Its electrons could fill whole bands, but these overlap the next by at least 0.82 eV."]}, "run_times": {"relaxation_and_ground_state": ["The learned potential PET-MAD, first guess at the structure, which DFT may not use (5 atoms): 10 s on 4 vCPUs (Intel Xeon).", "r²SCAN single point, 5 runs (5 atoms): from 9 s (288 k-points, light settings) to 15 s (288 k-points, spin-polarised, light settings) on 4 vCPUs (AMD EPYC), summing to 60 s.", "r²SCAN relaxation (5 atoms, 360 k-points, 4 steps): 13 s on 4 vCPUs (AMD EPYC).", "r²SCAN single point with band energies, 3 runs (5 atoms, 384 k-points): from 9 s (bands at 26 k-points) to 11 s (bands at 207 k-points) on 4 vCPUs (AMD EPYC), summing to 30 s.", "r²SCAN single point with band energies (5 atoms, 384 k-points, bands at 614 k-points): 8 s on 16 vCPUs (AMD EPYC).", "r²SCAN single point with density of states (5 atoms, 250 k-points, 2,000-point k-mesh for the density of states): 14 s on 4 vCPUs (AMD EPYC).", "r²SCAN+SOC single point with density of states (5 atoms, 250 k-points, 2,000-point k-mesh for the density of states): 28 s on 16 vCPUs (AMD EPYC).", "Together these used 18 vCPU-minutes."]}}